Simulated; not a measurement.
{"reaction": "[Ce(H₂O)₈]³⁺ + C₂H₄NO₂⁻ ⇌ [Ce(C₂H₄NO₂)(H₂O)₆]²⁺ + 2 H₂O", "what": "Binding of C₂H₄NO₂⁻, to give Ce(III) with 1 × acetohydroxamate, at a net charge of +2", "ligand": {"name": "acetohydroxamate", "as_a_neutral_molecule": "C₂H₅NO₂", "SMILES_without_its_movable_protons,_and_with_its_donors_numbered": "CC(=[O:1])[N-:3][O-:2]"}, "about": "An equilibrium in water at 25 °C and infinite dilution, of the sort that decides what wet etches, cleans and polishes dissolve and keep in solution. A complex here has one central atom, and is given in its lowest form found, with whatever number of bound waters that has. Ions and ligands are crossed to fill series, so many of these species would really precipitate, polymerise or react further, or form too slowly to be seen, and none of that is considered.", "series": ["Binding of C₂H₄NO₂⁻, to give M(III) with 1 × acetohydroxamate, at a net charge of +2", "Binding of L, with a charge of −1, to give Ce(III) with 1 × L, at a net charge of +2", "Binding of C₂H₄NO₂⁻, to give Ce(III) with n × acetohydroxamate, at a net charge of +3 − n"], "method": {"solvent": "There are two models of the water, both inside a continuum. The fuller one gives each solute 12 explicit outer waters, beyond any that are bound to its centre. The other has no outer waters. The continuum has no hydrogen bonds, and hydrates small or highly charged ions too weakly, so without outer waters a reaction that neutralises charge is often too favourable by many powers of ten.", "structures": "The learned potential OrbMol-v2, with a cheap continuum and corrections from DFT, searched the number of bound waters, the donors, the protons' places, the shape and the conformation. The lowest forms were then relaxed in B3LYP-D4 by PySCF, in C-PCM water with SMD's radii, with def2-SVP on H to F, def2-TZVP on heavier atoms (less the main groups' f functions), and diffuse functions on N, chalcogens and halogens. They were ranked by their free energy in ωB97M-V, the main method, less 8 kJ/mol for each bound water, which is our estimate of its gain from outer waters. The lowest was given outer waters, as were any close second and any likely form with one or two more bound waters, which may last only among outer ones. The lowest of those was then taken, by that method and the potential's vibrations, or by DFT's own where those were in doubt. It's used in every method. The model with no outer waters uses the form from which that cluster was begun, which needn't be its own lowest. Except under its clusters, a species is described below as it is with no outer waters.", "outer_waters": "The learned potential searched about 250 arrangements of the outer waters on that form, and B3LYP-D4 relaxed the whole of the likeliest cluster in which the solute keeps its protons and ligands. Its vibrations are from one-sided differences of DFT's forces, less the potential's estimate of their anharmonic error. A solute X has the chemical potential of X(H₂O)₁₂, less that of (H₂O)₁₂ at a twelfth of the liquid's concentration. One minimum so stands for the liquid's many arrangements. Bound waters may come off as it relaxes, which leaves more than 12 outer ones, and those further ones are subtracted at water's own chemical potential. The solute's conformation isn't searched again among the waters, so it may keep an inner hydrogen bond that they would really open. A free ligand, or an ion with only water's ligands, usually has the mean of two or three independent searches. Any CCSD(T) value with outer waters is ωB97M-V's, plus what CCSD(T) changes in the reaction without them, in which each proton is for this counted as H₃O⁺ less H₂O. There is none if a species has another form among the waters.", "free_energies": "All methods share the terms for nuclear motion: a rigid rotor with B3LYP-D4's unscaled harmonic vibrations, from differences of its forces, with Grimme's free-rotor entropy for modes under about 100 cm⁻¹. Small imaginary wavenumbers, which waters' nearly free turns often give, count as real. The terms include the spin's multiplicity and the symmetry number, which for a complex and its clusters is that of its donors on the nearest ideal polyhedron, halved if it's chiral and its ligand isn't. A linear complex has the whole molecule's, if that is larger. Other forms, conformers and orbital degeneracy aren't counted. Solutes are at 1 mol/L, and water is the pure liquid.", "stand_ins": "So it searched again, with a closed-shell element standing in for the centre, for the forms and outer waters of [Ce(H₂O)₈]³⁺, and for the forms and outer waters of [Ce(C₂H₄NO₂)(H₂O)₆]²⁺. DFT relaxed both results with the real element, and the second was taken if it was clearly lower or a new form.", "energies": "Final energies are single points by PySCF, in the def2-TZVPD basis with density fitting, in SMD's continuum of water at 25 °C, with SMD18's radii for Br and I and at least 2 Å for each metal. Elements past Kr have def2's scalar-relativistic core potentials, and there is no other relativity, no spin–orbit coupling and no counterpoise correction. The second continuum is C-PCM, with 1.2 times the van der Waals radii (1.32 Å for H, and at least 2.4 Å for metals) and no surface tensions. The values in a vacuum are on the same structures. There most ions with two or more negative charges don't bind their last electrons, which only the basis holds in. Ce has def2-TZVP, with no diffuse functions. Open shells are unrestricted. Several fillings of the centre's open shell were tried where its levels lie close. ", "water": "With outer waters, a water molecule's chemical potential is the step from (H₂O)₁₂ to (H₂O)₁₃, by the means of about 16 searches of each. Without them, it's that of one molecule in the continuum, at 55.34 mol/L.", "properties": "Charges, spins and Wiberg's bond orders are of ωB97M-V's orbitals in SMD, in intrinsic atomic orbitals that are built on the free atoms' Hartree–Fock orbitals. The frontier levels are that calculation's too, where the lowest empty one is often a diffuse state, and the dipole is about the centre of mass.", "tests": "Of 464 species that were searched again with twice the starts, 13 came out over 14 kJ/mol lower with outer waters, which is 2.5 powers of ten in a constant, and 13 as much higher. The largest fall was 25 kJ/mol. Of 925 searches of outer waters on ions that had several, 1 ended over 25 kJ/mol above their middle one, or the lower of two. Such a stray is left out, but wouldn't be noticed in a complex with a ligand, which nearly always has only one. In 189 reactions with no outer waters, ωB97M-V/def2-QZVPPD was 2.9 kJ/mol from the main method on average (4.2% of their free energies' mean size). In 189 reactions with no outer waters, ωB97M-V by Psi4 was 0.9 kJ/mol from the main method on average (1.3% of their free energies' mean size).", "runs": "The runs below include those on rival forms, whose warnings needn't apply to the forms that are used."}, "results": [{"model": "with 12 outer waters", "equation": "[Ce(H₂O)₈]³⁺ + C₂H₄NO₂⁻ ⇌ [Ce(C₂H₄NO₂)(H₂O)₆]²⁺ + 2 H₂O", "known_error": "Against 553 binding constants that were measured, or follow from measured constants, ωB97M-V's values with 12 outer waters were 2.5 powers of ten off on average (50% of their mean size), with a mean error of +1.8. The other methods' average misses were: PBE0-D3(BJ) 3.3, r²SCAN-D4 2.9, CCSD(T) 2.5 (on 131). Between like-charged cases that differ only in the ion or the ligand, the 2741 changes were off by 67% of their measured mean size, and 92% of the 1754 of a power of ten or more had the right sign. Within one oxidation state, the 2708 changes were off by 67% of their measured mean size, and 92% of the 1736 of a power of ten or more had the right sign. The check of ωB97M-V, whose marks were 2 powers of ten, 50% and 85%, was missed. For the 172 with a ligand that we class, like this one, as binding by two donors, the mean error was +2.3, with a standard deviation of 1.8. For the 51 with this case's charges, the mean error was +0.3, with a standard deviation of 2.1. For the 12 with this ion, the mean error was +1.8, with a standard deviation of 2.0. For the 3 with this ligand, the mean error was +2.6.", "scatter": "Independent searches of one solute's outer waters scatter by about 6 kJ/mol, which here is a standard deviation of about 1.4 in the value.", "log₁₀ K of binding": {"ωB97M-V": 6.9, "PBE0-D3(BJ)": 7.8, "r²SCAN-D4": 7.3}, "agreement": "The 3 methods agree in sign, and span 0.9, or 13% of ωB97M-V's value. They share the structures and the model of the water, whose errors aren't in that spread."}, {"model": "with no outer waters", "equation": "[Ce(H₂O)₈]³⁺ + C₂H₄NO₂⁻ ⇌ [Ce(C₂H₄NO₂)(H₂O)₆]²⁺ + 2 H₂O", "known_error": "Against 553 binding constants that were measured, or follow from measured constants, ωB97M-V's values with no outer waters were 9.3 powers of ten off on average (185% of their mean size), with a mean error of +9.3. The other methods' average misses were: PBE0-D3(BJ) 10.0, r²SCAN-D4 10.1, LC-ωPBE-D3(BJ) 10.4, CCSD(T) 9.1 (on 188). Between like-charged cases that differ only in the ion or the ligand, the 2741 changes were off by 121% of their measured mean size, and 93% of the 1754 of a power of ten or more had the right sign. Within one oxidation state, the 2708 changes were off by 120% of their measured mean size, and 93% of the 1736 of a power of ten or more had the right sign. The check of ωB97M-V, whose marks were 2 powers of ten, 50% and 85%, was missed. For the 172 with a ligand that we class, like this one, as binding by two donors, the mean error was +9.8, with a standard deviation of 4.6. For the 51 with this case's charges, the mean error was +10.5, with a standard deviation of 5.4. For the 12 with this ion, the mean error was +8.8, with a standard deviation of 4.4. For the 3 with this ligand, the mean error was +12.1.", "log₁₀ K of binding": {"ωB97M-V": 15.4, "PBE0-D3(BJ)": 15.4, "r²SCAN-D4": 16.3, "LC-ωPBE-D3(BJ)": 15.6}, "agreement": "The 4 methods agree in sign, and span 0.9, or 6% of ωB97M-V's value. They share the structures and the model of the water, whose errors aren't in that spread.", "in_another_continuum": {"ωB97M-V in C-PCM": 25.4}}], "free_energy's_parts_kJ_per_mol": {"ωB97M-V energy in a vacuum": -1309.1, "ωB97M-V SMD solvation": 1225.9, "B3LYP-D4 nuclear motion, with spin and symmetry": -4.7, "total with no outer waters": -87.9, "ωB97M-V change to the model with outer waters": 48.4, "total with 12 outer waters": -39.5}, "species": [{"species": "[Ce(H₂O)₈]³⁺", "spin": "doublet", "spins_tried": ["doublet"], "ωB97M-V_⟨S²⟩": 0.75, "coordination_number": 8, "shape": "square antiprismatic", "bonds_to_the_centre": [{"donor": "H₂O", "B3LYP-D4_lengths_Å": [2.553, 2.557, 2.558, 2.562, 2.57, 2.571, 2.587, 2.587], "ωB97M-V_bond_orders": [0.32, 0.32, 0.32, 0.32, 0.31, 0.31, 0.3, 0.3]}], "ωB97M-V_charges_e": {"Ce": 1.59, "H₂O, on average": 0.18}, "ωB97M-V_spin_on_the_centre": 1.0, "most_positive_proton": {"on": "O", "ωB97M-V_charge_e": 0.432, "B3LYP-D4_bond_length_Å": 0.971}, "ωB97M-V_levels_eV": {"highest filled": -9.406, "lowest empty": 0.148}, "ωB97M-V_dipole_D": 0.64, "ωB97M-V_SMD_solvation_energy_kJ_per_mol": -1853.2, "B3LYP-D4_zero_point_energy_kJ_per_mol": 493.0, "symmetry_number": 8, "searched": {"relaxations by the learned potential": 528, "constitutions ranked by DFT": 22, "forms that DFT began to relax": 13}, "other_forms": [{"form": "[Ce(H₂O)₉]³⁺", "spin": "doublet", "shape": "tricapped trigonal prismatic", "donors": {"H₂O": 9}, "free_energy_above_it_with_no_outer_waters_kJ_per_mol": {"ωB97M-V": -2.5, "PBE0-D3(BJ)": 3.0, "r²SCAN-D4": -5.6, "LC-ωPBE-D3(BJ)": 4.5}}, {"form": "[Ce(H₂O)₇]³⁺", "spin": "doublet", "shape": "capped octahedral", "donors": {"H₂O": 7}, "free_energy_above_it_with_no_outer_waters_kJ_per_mol": {"ωB97M-V": 10.2, "PBE0-D3(BJ)": 6.1, "r²SCAN-D4": 14.4, "LC-ωPBE-D3(BJ)": 4.2}}], "forms_compared_with_outer_waters": {"about": "Each is from its own search, and as DFT left it. ", "forms": [{"form": "[Ce(H₂O)₈]³⁺", "spin": "doublet", "shape": "square antiprismatic", "donors": {"H₂O": 8}}, {"form": "[Ce(H₂O)₉]³⁺", "spin": "doublet", "shape": "capped square antiprismatic", "donors": {"H₂O": 9}}]}, "its_clusters_with_outer_waters": [{"hydrogen_bonds_given_to_the_outer_waters": 15, "hydrogen_bonds_taken_from_them": 6, "ωB97M-V_charge_on_them_e": 0.63, "B3LYP-D4_bonds_to_the_centre_Å": {"H₂O": [2.527, 2.54, 2.597, 2.598, 2.6, 2.601, 2.615, 2.618]}, "ωB97M-V_chemical_potential_less_that_with_no_outer_waters_kJ_per_mol": -4.1}, {"hydrogen_bonds_given_to_the_outer_waters": 15, "hydrogen_bonds_taken_from_them": 2, "ωB97M-V_charge_on_them_e": 0.85, "B3LYP-D4_bonds_to_the_centre_Å": {"H₂O": [2.527, 2.531, 2.538, 2.554, 2.568, 2.568, 2.625, 2.665]}, "ωB97M-V_chemical_potential_less_that_with_no_outer_waters_kJ_per_mol": -20.2}]}, {"species": "C₂H₄NO₂⁻", "spin": "singlet", "the_ligands'_movable_protons_are_on": {"amide N": 1}, "most_positive_proton": {"on": "N", "ωB97M-V_charge_e": 0.31, "B3LYP-D4_bond_length_Å": 1.021}, "ωB97M-V_most_negative_donor's_charge_e": -0.87, "ωB97M-V_levels_eV": {"highest filled": -7.599, "lowest empty": 1.267}, "ωB97M-V_dipole_D": 9.91, "ωB97M-V_SMD_solvation_energy_kJ_per_mol": -333.8, "B3LYP-D4_zero_point_energy_kJ_per_mol": 171.4, "symmetry_number": 1, "searched": {"relaxations by the learned potential": 132, "constitutions ranked by DFT": 3, "forms that DFT began to relax": 5}, "its_clusters_with_outer_waters": [{"hydrogen_bonds_given_to_the_outer_waters": 1, "hydrogen_bonds_taken_from_them": 6, "ωB97M-V_charge_on_them_e": -0.44, "ωB97M-V_chemical_potential_less_that_with_no_outer_waters_kJ_per_mol": -36.2}, {"hydrogen_bonds_given_to_the_outer_waters": 0, "hydrogen_bonds_taken_from_them": 6, "ωB97M-V_charge_on_them_e": -0.5, "ωB97M-V_chemical_potential_less_that_with_no_outer_waters_kJ_per_mol": -40.7}, {"hydrogen_bonds_given_to_the_outer_waters": 1, "hydrogen_bonds_taken_from_them": 5, "ωB97M-V_charge_on_them_e": -0.44, "ωB97M-V_chemical_potential_less_that_with_no_outer_waters_kJ_per_mol": -32.3}]}, {"species": "[Ce(C₂H₄NO₂)(H₂O)₆]²⁺", "spin": "doublet", "spins_tried": ["doublet"], "ωB97M-V_⟨S²⟩": 0.75, "coordination_number": 8, "shape": "dodecahedral", "bonds_to_the_centre": [{"donor": "O on N of C₂H₄NO₂", "B3LYP-D4_lengths_Å": [2.395], "ωB97M-V_bond_orders": [0.55]}, {"donor": "carbonyl O of C₂H₄NO₂", "B3LYP-D4_lengths_Å": [2.461], "ωB97M-V_bond_orders": [0.43]}, {"donor": "H₂O", "B3LYP-D4_lengths_Å": [2.583, 2.594, 2.608, 2.614, 2.626, 2.628], "ωB97M-V_bond_orders": [0.3, 0.29, 0.28, 0.28, 0.27, 0.27]}], "ωB97M-V_charges_e": {"Ce": 1.46, "C₂H₄NO₂": -0.41, "H₂O, on average": 0.16}, "ωB97M-V_spin_on_the_centre": 1.01, "the_ligands'_movable_protons_are_on": {"amide N": 1}, "most_positive_proton": {"on": "O", "ωB97M-V_charge_e": 0.429, "B3LYP-D4_bond_length_Å": 0.971}, "ωB97M-V_levels_eV": {"highest filled": -8.628, "lowest empty": 0.242}, "ωB97M-V_dipole_D": 12.74, "ωB97M-V_SMD_solvation_energy_kJ_per_mol": -899.5, "B3LYP-D4_zero_point_energy_kJ_per_mol": 546.4, "symmetry_number": 1, "searched": {"relaxations by the learned potential": 720, "constitutions ranked by DFT": 127, "forms that DFT began to relax": 30}, "other_forms": [{"form": "[Ce(C₂H₄NO₂)(H₂O)₇]²⁺", "spin": "doublet", "shape": "capped square antiprismatic", "donors": {"carbonyl O of C₂H₄NO₂": 1, "O on N of C₂H₄NO₂": 1, "H₂O": 7}, "the_ligands'_movable_protons_are_on": {"amide N": 1}, "free_energy_above_it_with_no_outer_waters_kJ_per_mol": {"ωB97M-V": -3.1, "PBE0-D3(BJ)": 1.5, "r²SCAN-D4": -2.0, "LC-ωPBE-D3(BJ)": 2.6}}, {"form": "[Ce(C₂H₄NO₂)(H₂O)₈]²⁺", "spin": "doublet", "shape": "tricapped trigonal prismatic", "donors": {"carbonyl O of C₂H₄NO₂": 1, "H₂O": 8}, "the_ligands'_movable_protons_are_on": {"amide N": 1}, "free_energy_above_it_with_no_outer_waters_kJ_per_mol": {"ωB97M-V": 26.1, "PBE0-D3(BJ)": 27.1, "r²SCAN-D4": 20.4, "LC-ωPBE-D3(BJ)": 33.5}}], "B3LYP-D4_harmonic_wavenumbers_cm⁻¹": "22 32 39 45 66 68 74 84 88 94 97 103 111 115 122 132 137 148 153 154 177 203 208 219 231 237 243 245 256 267 272 277 281 286 316 364 376 380 382 389 393 406 468 554 635 673 991 1016 1038 1130 1323 1374 1418 1433 1539 1562 1563 1566 1566 1568 1572 1628 3043 3126 3154 3549 3756 3756 3756 3758 3759 3761 3834 3836 3837 3837 3839 3840", "B3LYP-D4_atoms_Å": "Ce 0.000 0.000 0.000; C 4.214 1.569 1.437; C 2.979 1.135 0.710; O 1.997 0.590 1.312; N 2.900 1.326 -0.595; O 1.793 0.947 -1.274; H 3.938 2.306 2.207; H 4.959 2.011 0.762; H 4.656 0.699 1.948; O -0.940 0.793 2.300; O -0.916 0.191 -2.454; O 1.032 -2.087 -1.144; O -0.745 2.462 -0.242; O 0.018 -2.036 1.639; O -2.451 -0.943 -0.118; H -1.123 -0.663 -2.865; H -0.519 -1.918 2.439; H 0.498 -2.897 -1.181; H -1.628 2.693 0.089; H -3.113 -0.434 -0.612; H -0.529 1.593 2.663; H 3.655 1.755 -1.131; H -1.896 0.956 2.345; H 1.337 -1.939 -2.053; H -0.285 0.614 -3.058; H -2.876 -1.170 0.724; H -0.696 2.846 -1.132; H -0.231 -2.905 1.288", "its_clusters_with_outer_waters": [{"hydrogen_bonds_given_to_the_outer_waters": 12, "hydrogen_bonds_taken_from_them": 6, "ωB97M-V_charge_on_them_e": 0.38, "B3LYP-D4_bonds_to_the_centre_Å": {"carbonyl O of C₂H₄NO₂": [2.462], "O on N of C₂H₄NO₂": [2.523], "H₂O": [2.556, 2.583, 2.6, 2.606, 2.615, 2.633]}, "ωB97M-V_chemical_potential_less_that_with_no_outer_waters_kJ_per_mol": -18.2}], "the_first_cluster's_B3LYP-D4_atoms_Å": "Ce 0.000 0.000 0.000; C 4.451 1.377 0.890; C 3.116 1.044 0.298; O 2.134 0.687 1.019; N 2.968 1.125 -1.014; O 1.773 0.837 -1.587; H 4.326 2.198 1.613; H 5.183 1.671 0.126; H 4.828 0.500 1.439; O -0.737 1.028 2.309; O -1.081 0.267 -2.366; O 1.381 -2.008 -0.771; O -0.609 2.514 -0.320; O 0.205 -1.874 1.766; O -2.378 -1.046 0.078; H -0.957 -0.535 -2.943; H -0.291 -1.790 2.609; H 1.012 -2.898 -0.583; H -1.594 2.652 -0.233; H -3.015 -0.513 -0.453; H -0.248 1.880 2.397; H 3.727 1.412 -1.633; H -1.693 1.279 2.325; H 1.637 -1.969 -1.721; H -0.666 1.029 -2.824; H -2.798 -1.190 0.962; H -0.369 2.786 -1.231; H 0.037 -2.773 1.410; O -3.675 0.582 -1.716; H -2.786 0.511 -2.148; H -4.331 0.320 -2.379; O 0.346 2.565 -2.928; H 0.737 3.072 -3.653; H 1.075 2.020 -2.514; O -3.276 2.747 -0.052; H -3.556 2.054 -0.691; H -3.421 2.335 0.829; O -1.184 -1.073 3.995; H -0.937 -1.096 4.931; H -0.919 -0.189 3.647; O -0.050 -4.151 0.187; H -0.817 -4.036 -0.426; H 0.115 -5.103 0.258; O -3.494 -1.236 2.560; H -2.760 -1.320 3.215; H -4.179 -1.869 2.823; O -0.789 -2.035 -3.698; H -1.367 -2.086 -4.495; H -1.228 -2.569 -2.995; O -3.446 1.492 2.409; H -3.669 0.535 2.503; H -3.790 1.928 3.203; O -1.989 -3.266 -1.499; H -2.215 -2.493 -0.923; H -2.824 -3.733 -1.652; O 1.919 -1.265 -3.360; H 0.996 -1.475 -3.611; H 1.866 -0.424 -2.841; O 0.575 3.439 1.985; H 0.124 4.228 2.321; H 0.206 3.296 1.082; O -2.345 -2.114 -5.983; H -2.550 -1.219 -6.300; H -3.213 -2.526 -5.847"}], "run_times": ["a search by a learned potential (OrbMol-v2, with a cheap continuum), with single points by B3LYP-D4 in C-PCM water in PySCF, 4 runs (3 to 34 atoms): 18 to 1,336 s each on 8 vCPUs (AMD EPYC, Intel Xeon).", "relaxation of the likeliest forms by B3LYP-D4 in C-PCM water, in PySCF, 8 runs (28 to 34 atoms): 551 to 3,731 s each on 16 vCPUs (AMD EPYC, Intel Xeon).", "a search by a learned potential (OrbMol-v2, with a cheap continuum), with single points and forces by B3LYP-D4 in C-PCM water in PySCF, 3 runs (31 to 34 atoms): 680 to 5,341 s each on 8 vCPUs (AMD EPYC).", "a search by a learned potential (OrbMol-v2, with a cheap continuum and a closed-shell stand-in for the centre), with single points by B3LYP-D4 in C-PCM water in PySCF, 2 runs (28 to 34 atoms): 506 to 3,370 s each on 8 vCPUs (AMD EPYC).", "a search by a learned potential (OrbMol-v2, with a cheap continuum and a closed-shell stand-in for the centre), with single points and forces by B3LYP-D4 in C-PCM water in PySCF, 2 runs (28 to 34 atoms): 740 to 4,494 s each on 8 vCPUs (AMD EPYC).", "relaxation of the likeliest forms by B3LYP-D4 in C-PCM water, in PySCF (19 atoms): 372 s on 8 vCPUs (AMD EPYC).", "relaxation of the likeliest forms by B3LYP-D4 in C-PCM water, in PySCF, 2 runs (3 to 9 atoms): 17 to 93 s each on 4 vCPUs (AMD EPYC).", "vibrations by B3LYP-D4 in C-PCM water, in PySCF, 2 runs (3 to 9 atoms): 5 to 78 s each on 4 vCPUs (AMD EPYC).", "def2-TZVPD single points in PySCF, in four functionals in SMD water, and in ωB97M-V also in C-PCM and a vacuum, 7 runs (3 to 25 atoms): 11 to 1,285 s each on 4 vCPUs (AMD EPYC, Intel Xeon).", "def2-TZVPD single points in PySCF, in four functionals in SMD water, and in ωB97M-V also in C-PCM and a vacuum, 12 runs (25 to 34 atoms): 713 to 2,582 s each on 8 vCPUs (AMD EPYC, Intel Xeon).", "vibrations by B3LYP-D4 in C-PCM water, in PySCF, 8 runs (28 to 34 atoms): 1,012 to 2,288 s each on 32 vCPUs (AMD EPYC, Intel Xeon).", "vibrations by B3LYP-D4 in C-PCM water, in PySCF, 2 runs (22 to 25 atoms): 736 to 1,107 s each on 16 vCPUs (AMD EPYC).", "a search of outer waters by a learned potential (OrbMol-v2, with a cheap continuum), 9 runs (45 to 67 atoms): 548 to 1,706 s each on 32 vCPUs (AMD EPYC, Intel Xeon).", "relaxation with outer waters by B3LYP-D4 in C-PCM water, in PySCF, 12 runs (61 to 67 atoms): 1,302 to 3,352 s each on 32 vCPUs (AMD EPYC, Intel Xeon).", "a search of outer waters by a learned potential (OrbMol-v2, with a cheap continuum), with a closed-shell stand-in for the centre, 6 runs (61 to 67 atoms): 1,097 to 2,475 s each on 32 vCPUs (AMD EPYC, Intel Xeon).", "def2-TZVPD single points in PySCF, in three functionals in SMD water, 6 runs (61 to 67 atoms): 1,321 to 2,214 s each on 32 vCPUs (AMD EPYC, Intel Xeon).", "vibrations with outer waters by B3LYP-D4 in C-PCM water, in PySCF, 19 runs (45 to 64 atoms): 1,461 to 3,816 s each on 32 vCPUs (AMD EPYC, Intel Xeon).", "relaxation with outer waters by B3LYP-D4 in C-PCM water, in PySCF, 3 runs (45 atoms): 531 to 598 s each on 16 vCPUs (AMD EPYC).", "def2-TZVPD single points in PySCF, in three functionals in SMD water, 3 runs (45 atoms): 572 to 725 s each on 16 vCPUs (AMD EPYC, Intel Xeon)."]}